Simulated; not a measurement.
{"formula": "Y4MgAu5", "space_group": "P4/mmm", "property": "plasma frequency and Fermi velocity", "method": {"name": "r²SCAN", "program": "The DFT code and BoltzTraP2 26.3.1", "known_error": "In our tests on 28 metals, its plasma frequencies missed the measured ones by 13% in the median and were mostly too high, most of all in the magnets Fe and FeSn, at 1.7 and 2.6 times the measured."}, "notes": ["BoltzTraP2 interpolated the bands from 630 irreducible k-points. The sums over the Fermi surface are at 300 K, without spin–orbit coupling. The plasma frequency is Drude's, unscreened. All electrons are taken to have one mean free path λ, which isn't calculated. Correlations that make electrons heavier are left out."], "structure": {"cell": {"a": 3.537, "c": 17.61}, "sites": [["Y", "2g", 0, 0, 0.1885], ["Y", "2g", 0, 0, 0.3966], ["Mg", "1a", 0, 0, 0], ["Au", "1d", 0.5, 0.5, 0.5], ["Au", "2h", 0.5, 0.5, 0.0883], ["Au", "2h", 0.5, 0.5, 0.2941]], "relaxed_in": "r²SCAN", "starting_structure": "a calculated one from the Alexandria database"}, "values": {"plasma_frequency_eV": 4.91, "rms_fermi_velocity_1e5_m_per_s": 6.31, "resistivity_times_mean_free_path_1e-16_ohm_m2": 13.9, "lowest_plasma_frequency_eV": 3.99, "highest_plasma_frequency_eV": 5.3, "resistivity_times_mean_free_path_along_best_axis_1e-16_ohm_m2": 12.2, "resistivity_times_mean_free_path_along_worst_axis_1e-16_ohm_m2": 19.3}, "ground_state": {"method": "r²SCAN", "program": "dft", "energy_above_hull_meV_per_atom": 54, "magnetic_order": "none"}, "notes_on_the_results": {"notes": ["The plasma frequency is 5.30 eV in the ab plane and 3.99 along c, with a root mean square of 4.91. On their own k-mesh, these sums have 0.51 states per eV and atom at the Fermi level.", "The resistivity times λ is 12.2 × 10⁻¹⁶ Ω m² in the ab plane and 19.3 along c, with a harmonic mean of 13.9."]}, "run_times": {"this_property": ["r²SCAN single point with band energies (10 atoms, 256 k-points, bands at 45 k-points): 30 s on 4 vCPUs (Intel Xeon).", "r²SCAN single point with band energies, 6 runs (10 atoms, 256 k-points): from 7 s (bands at 112 k-points) to 21 s (bands at 320 k-points) on 16 vCPUs (AMD EPYC), summing to 82 s.", "BoltzTraP2, band interpolation and Boltzmann transport, 4 runs (10 atoms, 8 bands): from 8 s (45 irreducible k-points) to 12 s (255 irreducible k-points) on 4 vCPUs (AMD EPYC), summing to 38 s.", "Together these used 26 vCPU-minutes."]}}